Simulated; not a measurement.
{"formula": "CaMg2Pt", "space_group": "Pnma", "property": "electric field gradients and quadrupole couplings", "method": {"name": "r²SCAN", "program": "dft", "known_error": "These runs use's own PAW data, which differ from the ground state's."}, "notes": ["The gradients are for atoms at rest. Vzz is the tensor's principal value of largest size. A coupling is the size of eQVzz/h, for the isotope's tabulated quadrupole moment Q (Stone, IAEA, INDC(NDS)-0833, 2021).", "Spin–orbit coupling is left out, which can move the gradients at and beside Pt. In our tests it moved some heavy elements' by next to nothing, and Bi's in Bi₂Se₃ by over half.", "We haven't compared a gradient at Pt with measurement, so the known error doesn't cover it."], "caution": "Some of these results are doubtful; see the notes after them.", "structure": {"cell": {"a": 7.917, "b": 7.94, "c": 5.665}, "sites": [["Ca", "4c", 0.0329, 0.25, 0.0964], ["Mg", "8d", 0.165, 0.0576, 0.6036], ["Pt", "4c", 0.3737, 0.25, 0.8871]], "relaxed_in": "r²SCAN", "starting_structure": "a calculated one from the Materials Cloud three-dimensional crystals database, as copied in the data set Massive Atomic Diversity"}, "values": {"sites": {"Ca": {"Vzz_1e21_V_per_m2": 3.42, "asymmetry": 0.82, "isotope": "43Ca", "quadrupole_coupling_size_MHz": 3.38, "highest_NQR_line_MHz": 0.671}, "Mg": {"Vzz_1e21_V_per_m2": 2.34, "asymmetry": 0.73, "isotope": "25Mg", "quadrupole_coupling_size_MHz": 11.3, "highest_NQR_line_MHz": 3.12}, "Pt": {"Vzz_1e21_V_per_m2": 15.7, "asymmetry": 0.42, "Vzz_axis": "at 68° to its shortest bond (to Mg)"}}}, "ground_state": {"method": "r²SCAN", "program": "dft", "energy_above_hull_meV_per_atom": 0, "magnetic_order": "none"}, "notes_on_the_results": {"notes": ["By Löwdin's projections in the DFT code, Pt's d orbitals hold 9.41 electrons, and dxy + dx²−y² − (dxz + dyz)/2 − dz² is +0.01, with z along the axis of Vzz. These counts move charge from anions to cations, so they compare only between sites with like neighbours, and to about 0.03 electron. A positive imbalance makes Vzz more positive, but uneven p orbitals, which aren't counted, often outweigh it.", "The gradient at Pt is what is left of large parts that cancel.", "At Ca and Mg, a coarser mesh of k-points may change the gradient by up to a quarter, or by 0.04 × 10²¹ V/m² where it is small.", "Where the asymmetry is near 1, Vzz's sign and axis say little."]}, "run_times": {"this_property": ["r²SCAN single point with electric field gradients (16 atoms, 560 k-points): 3.4 min on 4 vCPUs (Intel Xeon).", "r²SCAN single point with electric field gradients on a coarser k-mesh as a check (16 atoms, 250 k-points): 62 s on 4 vCPUs (Intel Xeon).", "r²SCAN single point (16 atoms, 250 k-points): 15 s on 16 vCPUs (AMD EPYC).", "Together these used 22 vCPU-minutes."]}}